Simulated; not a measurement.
{"formula": "Al2Se3", "space_group": "Cc", "property": "self-trapping of a carrier as a small polaron", "of": {"carrier": "electron"}, "method": {"name": "r²SCAN+rVV10 supercell at one k-point, searched from several distortions in PBEsol, with the carrier's self-interaction avoided by taking its energy from an orbital of the distorted, neutral cell and its forces from a run with a twentieth of it, and corrected for the cell's size", "program": "VASP 6.6.1, with our DFT code for the permittivities, and pydefect 0.10.1 for the correction", "known_error": "In 34 cases in oxides and halides, of which only three were free holes, it agreed with measurement on whether a carrier traps itself."}, "notes": ["A starting distortion around a single atom was calculated for Al, and for no other element.", "The remaining notes are on the crystal's structure and ground state.", "A crystal with this formula and space group has been made, but this one began from another, predicted structure, and needn't have the same arrangement of atoms.", "The gap in r²SCAN+rVV10 is typically 20 to 30% too narrow, by our tests."], "caution": "The crystal's structure or ground state is in some doubt; see the notes after the results.", "values": {"trapping_energy_eV": 0.0}, "structure": {"cell": {"a": 6.68, "b": 11.725, "c": 6.656, "beta": 108.64}, "sites": [["Al", "4a", 0, 0.0847, 0], ["Al", "4a", 0.0314, 0.2525, 0.5026], ["Se", "4a", 0.1352, 0.4152, 0.3644], ["Se", "4a", 0.1457, 0.2542, 0.8877], ["Se", "4a", 0.1586, 0.0792, 0.3837]], "relaxed_in": "r²SCAN+rVV10", "starting_structure": "a calculated one from the Alexandria database"}, "ground_state": {"method": "r²SCAN+rVV10", "program": "our DFT code", "energy_above_hull_meV_per_atom": 5, "magnetic_order": "none"}, "notes_on_the_results": {"notes": ["The supercell has 50 atoms, and its images lie 10.8 Å apart. In that cell, at one mean-value k-point, away from Γ, VASP relaxed three starting distortions with PBEsol, and then with r²SCAN+rVV10 the lowest that stayed localised and the likeliest that didn't. In r²SCAN+rVV10, at that k-point, the undistorted cell's lowest empty orbital is 61% on Se and 39% on Al, counting only what lies within spheres about the atoms, which would miss much of it if it is s-like. The electron's level is the energy of the lowest empty orbital of the distorted, neutral cell.", "A localised electron is only metastable, and costs 0.30 eV more than a free one at the conduction-band bottom. So the trapping energy is given as 0. Its level lies 0.86 eV below that edge, and the distortion costs 1.16 eV.", "23% of its orbital is on one Se, with 21% in all on two Al and 31% in all on four more Se, up to 4.3 Å away. The first Se's 3 bonds to Al, of 2.43 Å, change by between −0.05 and +0.03 Å. The Se moves 0.38 Å relative to those neighbours.", "These energies already include pydefect's correction for the cell's small size, mostly for the ions' polarisation beyond it. It lowers the electron's energy by 0.11 eV and deepens its level by 0.21 eV, but those parts depend on the supercell, and only the totals belong to the crystal. The correction uses a high-frequency permittivity of 5.4 to 5.6 by axis, and a static permittivity of 7.6 to 8.9 by axis.", "The remaining notes are on the crystal's structure and ground state.", "The crystal lies 5 meV per atom above another structure of this formula, one built by analogy with a form of GaCrSe₃, in space group Pnma."]}, "run_times": {"this_property": ["Our DFT code, r²SCAN single point, 2 runs (10 atoms): 12 s (36 k-points) and 28 s (180 k-points) on 4 vCPUs (AMD EPYC).", "Our DFT code, r²SCAN single point with band energies (10 atoms, 36 k-points, bands at 97 k-points): 10 s on 16 vCPUs (AMD EPYC).", "Our DFT code, r²SCAN single point with band energies (10 atoms, 36 k-points, bands at 11 k-points): 12 s on 4 vCPUs (AMD EPYC).", "Our DFT code, r²SCAN DFPT Γ-point phonons, permittivity and Born charges with their ground state (10 atoms, 4×4×4 k-mesh, further k-points of its own for the field's response): 72 s on 16 vCPUs (Intel Xeon).", "pydefect, finite-size charge corrections, 3 runs: 3 to 4 s each on 4 vCPUs (AMD EPYC), summing to 10 s."]}}